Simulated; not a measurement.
{"formula": "BaZrGe2O7", "space_group": "C2", "property": "Bader charges", "method": {"name": "r²SCAN, with Bader's analysis of the density", "program": "our DFT code", "known_error": "In our tests on over 100 crystals, our DFT code's and VASP's mean charges of an element differed by 0.01 e in the median, and by about 0.3 e at most, in perchlorates, where our DFT code's match a calculation with all the electrons."}, "notes": ["A Bader charge is not an oxidation state: in a salt it's usually smaller, and in an alloy it also counts how the atoms share the space.", "Our own script averages the atoms' charges, and gives any maximum of the density on a bond between two like atoms of a non-metal or metalloid to those atoms.", "The remaining notes are on the crystal's structure and ground state.", "The gap in r²SCAN is typically 20 to 30% too narrow, by our tests."], "structure": {"cell": {"a": 7.39, "b": 8.972, "c": 4.878, "beta": 98.95}, "sites": [["Ba", "2a", 0, 0, 0], ["Zr", "2a", 0, 0.587, 0], ["Ge", "4c", 0.2139, 0.2656, 0.433], ["O", "2b", 0, 0.1872, 0.5], ["O", "4c", 0.1349, 0.7664, 0.2594], ["O", "4c", 0.1669, 0.4296, 0.2391], ["O", "4c", 0.2057, 0.628, 0.7733]], "relaxed_in": "r²SCAN", "starting_structure": "a calculated one from the Alexandria database"}, "values": {"mean_charges_e": {"Ba": 1.63, "Zr": 2.74, "Ge": 2.48, "O": -1.33}, "mean_basin_volumes_Å3": {"Ba": 23.3, "Zr": 10.5, "Ge": 8.1, "O": 15.7}}, "ground_state": {"method": "r²SCAN", "program": "our DFT code", "energy_above_hull_meV_per_atom": 49, "magnetic_order": "none"}, "run_times": {"this_property": ["Our DFT code, r²SCAN single point with Bader charges (11 atoms, 250 k-points): 32 s on 4 vCPUs (AMD EPYC)."]}}